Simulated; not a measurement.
{"formula": "TiW", "space_group": "Fd-3m", "property": "phonon-limited electrical resistivity", "method": {"name": "An attempt at harmonic phonons and their coupling to each spin's electrons by linear response in PBEsol, without spin–orbit coupling", "program": "dft", "known_error": "It leaves out magnons and disorder of the spins, and in our tests it gave 0.24 to 0.79 times the measured resistivities of seven magnets that are ordered at 300 K, and Fe's current a polarisation of 21%, against 77% measured in a film (arXiv:2412.20531)."}, "notes": ["It's in PBEsol since the DFT code's linear response in r²SCAN doesn't take magnets.", "The remaining notes are on the crystal's structure and ground state.", "r²SCAN can give a metal moments that are too large, or that the real one lacks, and can choose the wrong order."], "values": {"resistivity_300K_microohm_cm": null}, "structure": {"origin_choice": 2, "cell": {"a": 6.366}, "sites": [["Ti", "8a", 0.125, 0.125, 0.125], ["W", "8b", 0.375, 0.375, 0.375]], "relaxed_in": "r²SCAN", "starting_structure": "an ordered model of a disordered alloy, made by putting other elements into a structure from the Materials Project or the Crystallography Open Database and relaxing it with the learned potential PET-OMat"}, "ground_state": {"method": "r²SCAN", "program": "dft", "energy_above_hull_meV_per_atom": 36, "magnetic_order": "ferromagnetic"}, "notes_on_the_results": {"notes": ["No value is given. PBEsol loses its moments, so the response would be of another state than the ground state's. Either state may be the real one."]}, "run_times": {"this_property": ["PBEsol single point (4 atoms, 5×5×5 k-mesh, spin-polarised): 3 s on 4 vCPUs (AMD EPYC).", "PBEsol relaxation, 3 runs (4 atoms): from 7 s (8×8×8 k-mesh, spin-polarised, 4 steps) to 9 s (15×15×15 k-mesh, 4 steps) on 4 vCPUs (AMD EPYC), summing to 23 s.", "Together these used 1.7 vCPU-minutes."]}}